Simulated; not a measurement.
{"material": "amorphous SiO₂/largely crystalline HfO₂ with an oxide layer of 50% Lu and 50% P", "family": "dipole layers between amorphous silica and largely crystalline hafnia", "design": {"dopant": "P", "codopant": "Lu", "share": 50}, "added_cations_1e14_per_cm2": {"Lu": 3.63, "P": 3.63}, "method": "Learned potentials made this structure. NEP89 quenched the two films, and PET-MAD relaxed them, and then, with every mass set to 25 u, melted the middle of the stack at 5000 K, held it at 3200 K for 4.5 ps, cooled it to 1400 K in 9 ps and then to 100 K, and relaxed it. r²SCAN at 500 eV (PAW, Γ point, dipole correction) then relaxed it for up to 12 steps, towards 0.12 eV/Å. Atoms tagged 0 stayed where the potentials put them, and those tagged 2 moved as one body. The undoped stacks' and crystalline oxides' values were calculated beforehand in the DFT code, with the same PAW files. A threshold shift is the vacuum step of a blank, which is the same stack with a layer of HfO₂, less this stack's. In trials with P alone, no chain of bonds joined the silica to the hafnia in 3 of 16 cells. The shift of such a cell is that of two separate faces with the oxide between them, and not of a bonded gate stack.", "check_against_measurements": "This method missed its check: for six elements, differences between mean shifts were 0.32 V off, where 0.25 was allowed and predicting no change gives 0.44. That supports a large change's direction, and not its size. The other quantities are unchecked. No measured shift was compared for Lu. No measured shift was compared for P.", "limits": "There is no silicon channel, gate metal or fixed charge, and the layer was put at the interface by hand. The potentials have no explicit long-range electrostatics. PET-MAD's energies favour large dipoles more than r²SCAN's do, so it probably exaggerates differences between layers. The slab's free faces can set its gap. The melt's height is fixed by an assumed volume for each oxide, which the added thickness mostly repeats.", "note": "This is one small glass. Its step scatters from glass to glass by 0.6 to 1.2 V, depending on the layer, so only the mean of many is a prediction. A state's shares are as the DFT code divides it among the atoms, and another division would give other shares.", "zero_of_the_shifts": "The blank only adds HfO₂ to HfO₂, which should shift nothing, yet its vacuum step lies 0.26 ± 0.05 V from that of the stack with no layer, for an unknown cause. So the zero of these shifts is unsure by about that much, and those from the blank were mostly more negative than the measured ones.", "threshold_shift_of_all_cells_V": {"mean": -0.295, "standard_error": 0.094, "cells": 126, "mean_from_the_stack_with_no_layer": -0.034}, "r2SCAN": {"vacuum_step_hafnia_less_silica_eV": -1.08, "slab_gap_eV": 4.514, "highest_filled_state_shares": {"O": 0.91, "Si": 0.02, "Hf": 0.02, "P": 0.0, "Lu": 0.05}, "lowest_empty_state_shares": {"O": 0.4, "Si": 0.0, "Hf": 0.57, "P": 0.0, "Lu": 0.02}, "threshold_shift_V": -0.289, "largest_force_left_eV_per_angstrom": 0.3, "dopants": {"Lu": {"effective_coordination_number": 5.27, "oxygen_bond_angstrom": 2.204, "share_of_its_oxygens_on_Si": 0.06, "share_of_its_oxygens_on_Hf": 0.65}, "P": {"effective_coordination_number": 3.97, "oxygen_bond_angstrom": 1.536, "share_of_its_oxygens_on_Si": 0.12, "share_of_its_oxygens_on_Hf": 0.56}}, "Si_O_Si_bridges": 43, "oxygens_on_one_Si": 10, "O_O_bonds": 0}, "structure_from_the_learned_potentials": {"cell_angstrom": [10.5, 10.5, 30.0], "elements": "O O Si O O O O Si Si O O Si O O O Si O O Si Si Si O O Si O O O Si O O Si Si O O O O O Si Si O O O Si Si O O Si O O Si O O O O O O O O O Si O Si Si O O O O Si Si O O Si Hf O O O Hf Hf O O O Hf O Hf O Hf Hf O O Hf Hf O O O O Hf O O O O Hf Hf O Hf Hf O O O O O O O O O Hf Hf Hf Hf O O O O O Hf O O Hf O O O O Hf O O O Hf Hf O O O Hf O O O O O O O P O Lu O P O O P Lu P O Lu Lu O O O O O O O", "tags": "100010111010110001101101111100110011101101010001000101011110010100001000112212121111212222222122211212122112112211121222122111111112122211221221111111111111111111111111", "positions_angstrom": [[10.031, 1.631, 11.61], [0.514, 7.755, 8.278], [7.578, 5.099, 6.317], [5.448, 2.96, 7.671], [7.59, 0.594, 10.876], [6.96, 9.418, 6.1], [10.482, 9.6, 10.604], [7.87, 4.901, 14.768], [2.602, 0.573, 9.658], [1.35, 4.02, 5.733], [1.707, 9.016, 13.153], [0.034, 3.964, 6.717], [1.219, 1.371, 9.707], [4.236, 9.091, 12.734], [3.249, 5.728, 5.963], [6.077, 6.374, 8.571], [7.47, 6.648, 5.743], [9.92, 6.78, 10.078], [10.332, 0.733, 10.308], [3.808, 7.034, 6.727], [4.903, 3.18, 11.74], [5.687, 1.804, 12.085], [5.039, 7.69, 5.898], [7.004, 0.872, 12.367], [1.44, 6.467, 12.438], [5.802, 9.264, 10.534], [3.542, 3.084, 12.672], [5.477, 5.955, 11.573], [6.71, 7.757, 8.004], [0.316, 5.029, 7.908], [7.077, 10.013, 9.768], [2.817, 9.307, 12.002], [4.504, 6.445, 8.101], [2.979, 3.756, 7.804], [8.649, 4.536, 16.169], [2.898, 0.201, 11.217], [8.839, 4.225, 13.607], [4.164, 3.02, 8.628], [1.243, 7.538, 13.647], [6.691, 9.81, 12.967], [4.05, 3.232, 5.48], [1.864, 5.87, 9.807], [5.555, 2.891, 6.065], [9.423, 8.303, 10.565], [9.461, 0.794, 8.911], [3.743, 1.508, 9.036], [9.966, 0.881, 7.381], [8.232, 8.888, 9.61], [0.534, 10.145, 7.069], [2.902, 4.169, 6.213], [2.411, 9.718, 8.808], [6.164, 6.146, 10.133], [6.595, 4.036, 5.553], [5.808, 4.482, 12.154], [0.008, 2.388, 7.105], [8.001, 1.503, 13.405], [6.019, 7.26, 12.398], [3.865, 5.962, 11.529], [2.647, 8.144, 10.88], [0.559, 6.25, 8.919], [9.084, 4.483, 6.151], [5.683, 8.832, 12.104], [1.488, 8.949, 7.723], [4.54, 3.523, 10.164], [8.576, 0.774, 6.571], [6.12, 1.372, 5.89], [6.996, 5.216, 7.852], [7.029, 0.372, 6.826], [2.432, 6.572, 11.15], [2.605, 8.134, 6.837], [6.599, 0.377, 8.45], [6.583, 7.89, 6.379], [9.728, 2.507, 13.409], [3.183, 7.249, 18.92], [6.557, 5.548, 24.512], [1.638, 0.3, 22.706], [1.587, 1.888, 19.298], [2.749, 9.047, 22.988], [6.386, 4.315, 14.863], [9.415, 3.798, 22.507], [5.015, 3.679, 18.211], [8.522, 8.228, 14.021], [4.715, 10.404, 16.48], [4.437, 7.082, 20.391], [4.115, 2.05, 24.476], [10.287, 3.728, 16.747], [0.162, 0.297, 24.093], [4.168, 0.301, 22.512], [9.363, 2.05, 24.467], [2.752, 2.05, 22.997], [7.999, 5.547, 22.984], [9.362, 5.553, 24.463], [6.558, 9.043, 24.512], [0.636, 10.433, 19.704], [1.306, 2.048, 24.52], [5.414, 0.294, 24.097], [4.165, 3.797, 22.513], [3.308, 9.088, 20.786], [0.445, 7.424, 19.785], [6.884, 3.796, 22.705], [6.337, 10.278, 17.466], [5.412, 7.295, 24.09], [10.328, 7.594, 14.335], [5.413, 3.796, 24.098], [8.001, 2.047, 22.99], [5.34, 5.321, 20.473], [8.435, 5.536, 20.896], [1.635, 3.798, 22.706], [2.481, 3.729, 19.057], [1.012, 5.025, 15.891], [9.412, 7.297, 22.501], [6.885, 0.296, 22.702], [8.776, 0.282, 18.222], [6.534, 1.822, 17.613], [9.017, 3.697, 20.285], [0.16, 3.798, 24.095], [9.92, 0.298, 16.562], [2.749, 5.55, 22.99], [1.305, 5.55, 24.514], [9.417, 0.302, 22.505], [9.839, 2.038, 15.459], [4.163, 7.295, 22.506], [6.558, 2.044, 24.516], [4.248, 0.314, 20.348], [0.936, 2.009, 17.39], [6.858, 8.38, 17.09], [9.285, 0.409, 20.26], [1.213, 7.084, 17.228], [3.027, 1.98, 20.887], [8.396, 9.126, 20.799], [1.21, 9.917, 16.748], [0.16, 7.297, 24.087], [10.231, 4.365, 18.692], [1.632, 7.298, 22.695], [4.115, 9.046, 24.462], [7.999, 9.047, 22.982], [4.061, 3.879, 20.358], [2.702, 1.088, 14.153], [6.883, 7.297, 22.695], [1.307, 9.045, 24.512], [9.085, 7.323, 20.274], [9.364, 9.048, 24.458], [4.113, 5.55, 24.468], [10.468, 2.262, 20.364], [3.031, 0.484, 18.692], [2.246, 7.024, 14.86], [8.864, 8.18, 12.076], [8.788, 9.724, 15.385], [2.715, 2.604, 13.934], [7.798, 6.527, 14.58], [1.632, 5.736, 19.073], [1.28, 3.081, 13.679], [1.921, 6.255, 16.166], [8.09, 1.964, 20.889], [5.515, 2.238, 20.003], [6.199, 2.816, 18.708], [4.944, 4.578, 16.257], [6.837, 7.148, 18.02], [3.371, 3.159, 15.235], [1.804, 8.913, 18.709], [2.86, 0.78, 16.297], [6.106, 7.548, 19.327], [6.193, 6.0, 17.303], [7.44, 3.638, 18.999], [8.311, 6.931, 18.451], [3.236, 5.735, 16.693], [5.737, 10.156, 19.284], [2.839, 5.559, 20.894]]}, "structure_after_r2SCAN": {"cell_angstrom": [10.5, 10.5, 30.0], "elements": "O O Si O O O O Si Si O O Si O O O Si O O Si Si Si O O Si O O O Si O O Si Si O O O O O Si Si O O O Si Si O O Si O O Si O O O O O O O O O Si O Si Si O O O O Si Si O O Si Hf O O O Hf Hf O O O Hf O Hf O Hf Hf O O Hf Hf O O O O Hf O O O O Hf Hf O Hf Hf O O O O O O O O O Hf Hf Hf Hf O O O O O Hf O O Hf O O O O Hf O O O Hf Hf O O O Hf O O O O O O O P O Lu O P O O P Lu P O Lu Lu O O O O O O O", "tags": "100010111010110001101101111100110011101101010001000101011110010100001000112212121111212222222122211212122112112211121222122111111112122211221221111111111111111111111111", "positions_angstrom": [[10.142, 1.495, 11.581], [0.514, 7.755, 8.278], [7.578, 5.099, 6.317], [5.448, 2.96, 7.671], [7.65, 0.586, 10.858], [6.96, 9.418, 6.1], [10.53, 9.527, 10.515], [8.209, 4.784, 14.533], [2.612, 0.575, 9.633], [1.35, 4.02, 5.733], [1.678, 9.098, 13.037], [0.034, 3.964, 6.717], [1.224, 1.354, 9.637], [4.27, 9.166, 12.77], [3.249, 5.728, 5.963], [6.077, 6.374, 8.571], [7.47, 6.648, 5.743], [9.903, 6.744, 10.06], [10.379, 0.653, 10.25], [3.808, 7.034, 6.727], [5.0, 3.199, 11.687], [5.784, 1.833, 12.053], [5.039, 7.69, 5.898], [7.083, 0.882, 12.351], [1.346, 6.567, 12.293], [5.806, 9.297, 10.549], [3.617, 3.091, 12.572], [5.471, 5.988, 11.575], [6.71, 7.757, 8.004], [0.316, 5.029, 7.908], [7.088, 10.012, 9.77], [2.879, 9.364, 11.98], [4.504, 6.445, 8.101], [2.979, 3.756, 7.804], [9.136, 4.453, 15.848], [2.936, 0.241, 11.179], [9.106, 4.185, 13.283], [4.164, 3.02, 8.628], [1.263, 7.611, 13.538], [6.752, 9.828, 12.952], [4.05, 3.232, 5.48], [1.906, 5.925, 9.756], [5.555, 2.891, 6.065], [9.435, 8.268, 10.556], [9.461, 0.794, 8.911], [3.743, 1.508, 9.036], [9.966, 0.881, 7.381], [8.222, 8.859, 9.632], [0.534, 10.145, 7.069], [2.902, 4.169, 6.213], [2.411, 9.718, 8.808], [6.157, 6.184, 10.136], [6.595, 4.036, 5.553], [5.845, 4.521, 12.138], [0.008, 2.388, 7.105], [8.107, 1.495, 13.372], [6.005, 7.292, 12.407], [3.853, 5.948, 11.548], [2.794, 8.176, 10.868], [0.559, 6.25, 8.919], [9.084, 4.483, 6.151], [5.705, 8.87, 12.123], [1.488, 8.949, 7.723], [4.61, 3.54, 10.126], [8.576, 0.774, 6.571], [6.12, 1.372, 5.89], [6.996, 5.216, 7.852], [7.029, 0.372, 6.826], [2.462, 6.62, 11.107], [2.605, 8.134, 6.837], [6.599, 0.377, 8.45], [6.583, 7.89, 6.379], [9.876, 2.414, 13.299], [3.737, 6.987, 18.512], [7.174, 5.316, 24.112], [2.256, 0.068, 22.306], [2.176, 1.667, 18.917], [3.366, 8.814, 22.588], [6.789, 4.065, 14.661], [10.032, 3.566, 22.108], [5.582, 3.365, 17.891], [8.579, 8.192, 14.039], [5.414, 10.335, 15.869], [4.986, 6.857, 19.994], [4.732, 1.818, 24.077], [10.746, 3.579, 16.408], [0.78, 0.064, 23.694], [4.786, 0.068, 22.112], [9.981, 1.817, 24.068], [3.369, 1.817, 22.597], [8.616, 5.315, 22.585], [9.979, 5.32, 24.064], [7.176, 8.81, 24.113], [1.294, 10.232, 19.395], [1.923, 1.816, 24.121], [6.031, 0.062, 23.698], [4.783, 3.564, 22.113], [3.954, 8.86, 20.344], [0.995, 7.211, 19.445], [7.502, 3.563, 22.306], [7.047, 10.118, 16.839], [6.03, 7.062, 23.691], [10.432, 7.697, 14.386], [6.03, 3.564, 23.698], [8.618, 1.814, 22.59], [5.904, 5.097, 20.06], [9.022, 5.319, 20.504], [2.253, 3.566, 22.307], [3.062, 3.512, 18.613], [1.457, 4.923, 15.576], [10.03, 7.064, 22.101], [7.502, 0.064, 22.303], [9.401, 0.075, 17.966], [7.217, 1.631, 17.245], [9.606, 3.48, 19.919], [0.778, 3.565, 23.696], [10.456, 0.164, 16.318], [3.366, 5.317, 22.591], [1.922, 5.318, 24.115], [10.034, 0.069, 22.106], [10.079, 1.878, 15.275], [4.78, 7.063, 22.107], [7.175, 1.812, 24.117], [4.915, 0.078, 19.857], [1.317, 1.796, 17.067], [7.206, 8.092, 16.635], [9.931, 0.188, 19.945], [1.695, 6.933, 16.949], [3.638, 1.74, 20.46], [8.992, 8.906, 20.421], [1.734, 9.725, 16.411], [0.778, 7.065, 23.688], [10.778, 4.212, 18.334], [2.249, 7.066, 22.296], [4.733, 8.813, 24.063], [8.616, 8.814, 22.583], [4.65, 3.643, 19.947], [2.932, 0.942, 13.868], [7.5, 7.064, 22.296], [1.924, 8.812, 24.113], [9.626, 7.106, 19.863], [9.982, 8.816, 24.058], [4.731, 5.318, 24.068], [11.088, 2.073, 19.996], [3.638, 0.282, 18.229], [2.452, 7.061, 14.536], [8.948, 8.194, 12.1], [8.819, 9.783, 15.39], [2.897, 2.466, 13.818], [8.001, 6.393, 14.374], [2.166, 5.512, 18.718], [1.453, 2.952, 13.704], [2.332, 6.172, 15.799], [8.706, 1.735, 20.498], [6.167, 1.977, 19.661], [6.829, 2.565, 18.36], [5.338, 4.366, 16.022], [7.31, 6.943, 17.662], [3.659, 2.88, 15.119], [2.367, 8.69, 18.352], [3.482, 0.533, 15.942], [6.655, 7.384, 18.994], [6.648, 5.727, 17.077], [8.019, 3.457, 18.653], [8.816, 6.802, 18.023], [3.735, 5.723, 16.121], [6.319, 9.972, 18.681], [3.409, 5.313, 20.495]]}, "run_times": ["melt and quench of 2 cells with the learned potential PET-MAD, 64 runs (168 atoms): 2,691 to 5,800 s each on 4 vCPUs (AMD EPYC, Intel Xeon).", "r²SCAN relaxation, 128 runs (168 atoms): 142 to 1,393 s each on 16 vCPUs (AMD EPYC, Intel Xeon).", "HSE06 single point, 4 runs (168 atoms): 432 to 876 s each on 16 vCPUs (AMD EPYC, Intel Xeon)."]}